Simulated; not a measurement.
{"stack_from_the_bottom_up": "Al-terminated CuAl2(110) | IrAl(110)", "subject": "The electrical resistance and the adhesion of a clean, sharp join of two conductors, as at the floor of a via in a chip's wiring.", "series": ["Sharp joins with Al-terminated CuAl2(110) (what changes is the other conductor, and with it the match of the lattices)", "Sharp joins with IrAl(110) (what changes is the other conductor, and with it the match of the lattices)"], "method": {"structure": "Plane-wave PAW r²SCAN in our DFT code, at 0 K, with a smooth cutoff centred on 570 eV and no spin–orbit coupling. The slab has 172 atoms and 102 Å², with vacuum beyond it and a dipole correction. Its crystals share one plane lattice, at which each bulk was relaxed along the normal. Each lead's outer planes keep that bulk's spacing, and the upper ones move as one block. The rest was relaxed with 8 k-points in the plane and 0.2 eV of Gaussian smearing, without spin.", "search": "The learned potentials PET-MAD-XS and PET-MAD proposed forms, in 1,755 relaxations and short anneals. Those varied each crystal's translation and twin, and the number of each lead's atoms at its face (by whole formula units), which come from or go to its bulk. The first, independent searches ended 0.07 and 0.33 J/m² over PET-MAD's lowest, and others went on from their forms, so a lower one may well exist. r²SCAN relaxed 6 forms, and a further search followed. It held a compound lead's face at a fixed, higher count of atoms, in 13 separate runs on the same potentials, with 765 relaxations and anneals in all. Added atoms could reach further out by their own volume, but forms whose first layers mixed were set aside. One more start came from our earlier trials on this stack, with other seeds or settings. Searches like the first, with that room, went on from its lowest forms for 540 more. r²SCAN relaxed 17 new forms, and the lowest of all that kept both leads' crystals whole is given. The faces, their terminations and orientation, and the repeat were chosen, and not searched. The interfaces were kept sharp, so mixing and reaction weren't tried.", "resistance": "Landauer transmission at zero bias between two semi-infinite perfect crystals, from plane-wave PAW DFT in our DFT code, in r²SCAN, PBEsol, LAK (the meta-GGA of Lebeda, Aschebrock and Kümmel) and PBEsol+SOC (with spin–orbit coupling), all on one structure. The junction's potential comes from a slab of 327 atoms, with about 15 Å or more of each crystal, k-points that span 38 Å or more, a Gaussian smearing of 0.1 eV and no search for lower electronic states. Each crystal's potential comes from a bulk run of its own. The plane waves fade out smoothly around 570 eV in r²SCAN, 360 eV in PBEsol, 570 eV in LAK and 360 eV in PBEsol+SOC. The conductance per area, G, is averaged over the electrons' energies at 300 K, with the atoms at rest, and is summed over 50 inequivalent k-points in r²SCAN, on a fixed mesh of 12×8. With G₁ and G₂ the perfect crystals' ballistic conductances, the specific resistance is 1/G − (1/G₁ + 1/G₂)/2, a formula that takes the arriving electrons' directions to be randomised. 1 fΩ m² is 10⁻¹⁵ Ω m².", "adhesion": "The work of adhesion parts two materials. A bare lead is left with a perfect, pure face, for which any atoms come from or go to its bulk. Each half keeps the stack's plane lattice, and was shaken and relaxed by r²SCAN, with no search for reconstructions. The energies are single points with 20 k-points and 0.15 eV of smearing, extrapolated to none, each with a search for lower electronic states, which tries other magnetic orders in r²SCAN only. PBEsol and RPBE use r²SCAN's structures, scaled evenly to their own mean volume of the two leads."}, "checks_and_errors": {"resistance": "This method missed its lab check. On sharp joins of 27 pairs of elemental metals, the main method differed from the resistances measured in cold, mostly sputtered multilayers by a factor of 1.8 on average, with 16 too high, and several off by over threefold. A magnet counted by a quarter of the sum of its two spins' resistances. Without the 4 pairs that mix most in those samples the mean factor was 1.6. Where two pairs' measurements differ by over 75%, it ordered them rightly 83% of the time. Through a layer of h-BN it was many orders of magnitude under the one measurement, whose transferred sheet may not have been in clean contact. We found no usable measurement for a conducting liner, a residue or a compound's join. As a second code, SIESTA with TBtrans repeated 88 of our smaller junctions in PBEsol, on the same structures and by the same formula. Of those, 53 had a liner or residue, and 81 were drawn at random. It gave no result on 2 more. It hadn't finished 2 more. Our DFT code's whole resistance differed from SIESTA's by a median 1.9%, and by at most 17%.", "adhesion": "Works of adhesion missed our lab check, on 12 similar pairs, nearly all with Cu. Clean cells at 0 K differed from the measurements, most of which were made hot, by 99% of their size on average (10 too high).", "our_tests_of_these_stacks": "In 12 stacks, longer leads with refined k-points moved the resistance by under 4%, but by 9% through graphene. In eight, denser k-points moved the work by under 1%. Relaxing 4 Å more of each lead moved the work by up to 3%, and the resistance by up to 4% in six joins and by 5, 9 and 21% through three crystalline films. In 12 joins drawn at random, a search of twice the effort from another seed found a form over 0.01 J/m² lower once, by 0.02 J/m². Another orientation can change both values far more. ", "limits": "A real join is often rough, mixed or contaminated. A small repeat has no widely spaced misfit dislocations, and fixes the crystals' orientation and strain."}, "layers_in_r²SCAN": {"lower CuAl2": {"crystal": "θ phase", "surface_cells": 5, "principal_strains_in_the_plane_percent": [-0.1, -0.1], "strain_along_the_normal_percent": 0.1}, "upper IrAl": {"crystal": "CsCl type", "surface_cells": 8, "principal_strains_in_the_plane_percent": [0.1, 0.1], "strain_along_the_normal_percent": -0.1, "least_angle_between_its_closest_rows_and_those_of_the_crystal_below_deg": 22}, "atoms_added_to_the_lower_and_the_upper_lead's_perfect_face": [12, 0]}, "resistance": {"by_method": {"r²SCAN": {"specific_resistance_fOhm_m2": 4.59, "conductance_per_fOhm_m2": 0.1471, "perfect_crystal's_ballistic_conductance_per_fOhm_m2": {"lower CuAl2": 0.898, "upper IrAl": 0.304}, "percent_of_channels_reflected": {"lower CuAl2": 83.6, "upper IrAl": 51.5}, "percent_that_must_reflect_for_want_of_a_channel_at_the_same_wavevector_of_this_cell": {"lower CuAl2": 66.0, "upper IrAl": 0.0}, "change_in_the_resistance_on_every_other_k_point_percent": -1.2}, "PBEsol": {"specific_resistance_fOhm_m2": 4.13, "conductance_per_fOhm_m2": 0.1602, "perfect_crystal's_ballistic_conductance_per_fOhm_m2": {"lower CuAl2": 0.927, "upper IrAl": 0.319}, "percent_of_channels_reflected": {"lower CuAl2": 82.7, "upper IrAl": 49.7}, "percent_that_must_reflect_for_want_of_a_channel_at_the_same_wavevector_of_this_cell": {"lower CuAl2": 66.0, "upper IrAl": 0.0}, "change_in_the_resistance_on_every_other_k_point_percent": -1.1}, "LAK": {"specific_resistance_fOhm_m2": 5.62, "conductance_per_fOhm_m2": 0.1254, "perfect_crystal's_ballistic_conductance_per_fOhm_m2": {"lower CuAl2": 0.882, "upper IrAl": 0.28}, "percent_of_channels_reflected": {"lower CuAl2": 85.8, "upper IrAl": 55.2}, "percent_that_must_reflect_for_want_of_a_channel_at_the_same_wavevector_of_this_cell": {"lower CuAl2": 68.0, "upper IrAl": 0.0}, "change_in_the_resistance_on_every_other_k_point_percent": -1.3}, "PBEsol+SOC": {"specific_resistance_fOhm_m2": 4.4, "conductance_per_fOhm_m2": 0.1514, "perfect_crystal's_ballistic_conductance_per_fOhm_m2": {"lower CuAl2": 0.925, "upper IrAl": 0.301}, "percent_of_channels_reflected": {"lower CuAl2": 83.6, "upper IrAl": 49.6}, "percent_that_must_reflect_for_want_of_a_channel_at_the_same_wavevector_of_this_cell": {"lower CuAl2": 68.0, "upper IrAl": 1.0}, "change_in_the_resistance_on_every_other_k_point_percent": 3.2}}, "range_across_methods_as_percent_of_their_mean": 31.8, "what_it_adds_to_a_via_of_10_by_10_nm_in_r²SCAN_ohm": 45.9, "specific_resistance_if_the_join_scattered_every_electron_at_random_from_r²SCAN's_leads_fOhm_m2": 2.2}, "adhesion": {"lower CuAl2 | upper IrAl": {"work_of_adhesion_J_m2": {"r²SCAN": 2.83, "PBEsol": 2.92, "RPBE": 2.23}, "work_functions_of_the_parted_faces_in_r²SCAN_eV": {"lower half": 4.37, "upper half": 5.11}}}, "with_copper_for_comparison": {"Cu(111) | Al-terminated CuAl2(110)": {"work_of_adhesion_J_m2": {"r²SCAN": 2.43, "PBEsol": 2.59, "RPBE": 1.79}}, "Cu(111) | IrAl(110)": {"specific_resistance_fOhm_m2": {"r²SCAN": 5.2, "PBEsol": 4.75, "LAK": 6.27, "PBEsol+SOC": 5.09}, "work_of_adhesion_J_m2": {"r²SCAN": 3.13, "PBEsol": 3.31, "RPBE": 2.43}}}, "bonds_and_charges_in_r²SCAN": {"lower CuAl2 | upper IrAl": {"spacing_of_the_two_first_layers_A": 2.03, "their_ranges_of_heights_A": [0.39, 0.22], "pairs_of_the_two_materials": {"Al-Al": {"shortest_A": 2.83, "within_2.9_A": {"per_nm2": 3.9, "mean_A": 2.86}}, "Al-Ir": {"shortest_A": 2.5, "within_3.14_A": {"per_nm2": 15.7, "mean_A": 2.58}}, "Cu-Al": {"shortest_A": 2.42, "within_3.04_A": {"per_nm2": 9.8, "mean_A": 2.49}}, "Cu-Ir": {"shortest_A": 2.76, "within_3.28_A": {"per_nm2": 9.8, "mean_A": 2.83}}}, "atoms_at_the_interface": {"lower CuAl2": {"Al": {"atoms": 8}, "Cu": {"atoms": 5}}, "upper IrAl": {"Ir": {"atoms": 8}, "Al": {"atoms": 8}}}}, "the leads' deeper relaxed planes": {"lower CuAl2": {"Al": {"atoms": 20}, "Cu": {"atoms": 10}}, "upper IrAl": {"Ir": {"atoms": 16}, "Al": {"atoms": 16}}}}, "notes": ["The given form has 12 atoms added to the lower CuAl2's perfect face. That takes diffusion, so a real interface needn't reach it. ", "The lower CuAl2 is Al-terminated as cut and when bare, but here its first layer is 8 Al + 5 Cu.", "In r²SCAN, PBEsol, LAK and PBEsol+SOC: a crystal's potential in the slab strays from its bulk's by over 0.15 eV somewhere, so the slab may be too short.", "The first layer of a lead with added atoms, whose spacing is given, ends at the widest gap in height that begins within 1 Å of its outermost atom."], "structure": {"about": "The relaxed slab. Its first 35 atoms and its next 32 are perfect crystal, which the lower and the upper lead continue.", "cell_A": [[8.4772, 0.0, 0.0], [-4.2386, 11.9865, 0.0], [0.0, 0.0, 35.0]], "atoms_A": [["Al", 7.127, 2.397, 10.747], ["Al", 2.889, 4.795, 10.747], ["Al", -1.35, 7.192, 10.747], ["Al", 2.889, 9.589, 10.747], ["Al", 2.889, 0.0, 10.747], ["Al", 5.777, 4.795, 9.396], ["Al", 1.538, 7.192, 9.396], ["Al", -2.7, 9.589, 9.396], ["Al", 5.777, 0.0, 9.396], ["Al", 1.538, 2.397, 9.396], ["Al", 0.001, 4.795, 9.396], ["Al", 4.239, 7.192, 9.396], ["Al", 0.001, 9.589, 9.396], ["Al", 0.001, 0.0, 9.396], ["Al", 4.239, 2.397, 9.396], ["Al", -1.35, 7.192, 8.045], ["Al", 2.889, 9.589, 8.045], ["Al", 2.889, 0.0, 8.045], ["Al", 7.127, 2.397, 8.045], ["Al", 2.889, 4.795, 8.045], ["Cu", 5.008, 5.993, 7.272], ["Cu", 0.769, 8.391, 7.272], ["Cu", -3.469, 10.788, 7.272], ["Cu", 5.008, 1.199, 7.272], ["Cu", 0.769, 3.596, 7.272], ["Cu", 5.008, 3.596, 7.272], ["Cu", 0.769, 5.993, 7.272], ["Cu", 5.008, 8.391, 7.272], ["Cu", 0.769, 10.788, 7.272], ["Cu", 0.769, 1.199, 7.272], ["Al", -1.35, 4.795, 6.5], ["Al", 2.889, 7.192, 6.5], ["Al", -1.35, 9.589, 6.5], ["Al", 7.127, 0.0, 6.5], ["Al", 2.889, 2.397, 6.5], ["Ir", 5.066, 6.485, 26.301], ["Ir", 0.828, 6.485, 26.301], ["Ir", 5.066, 9.481, 26.301], ["Ir", 0.828, 9.481, 26.301], ["Ir", 0.828, 0.491, 26.301], ["Ir", 5.066, 0.491, 26.301], ["Ir", 0.828, 3.488, 26.301], ["Ir", 5.066, 3.488, 26.301], ["Al", 2.947, 7.983, 26.301], ["Al", -1.292, 7.983, 26.301], ["Al", 2.947, 10.979, 26.301], ["Al", -1.292, 10.979, 26.301], ["Al", 7.186, 1.99, 26.301], ["Al", 2.947, 1.99, 26.301], ["Al", -1.292, 4.986, 26.301], ["Al", 2.947, 4.986, 26.301], ["Ir", 2.947, 6.485, 28.416], ["Ir", -1.292, 6.485, 28.416], ["Ir", 2.947, 9.481, 28.416], ["Ir", -1.292, 9.481, 28.416], ["Ir", 7.186, 0.491, 28.416], ["Ir", 2.947, 0.491, 28.416], ["Ir", 7.186, 3.488, 28.416], ["Ir", 2.947, 3.488, 28.416], ["Al", 0.828, 7.983, 28.416], ["Al", 5.066, 7.983, 28.416], ["Al", 0.828, 10.979, 28.416], ["Al", -3.411, 10.979, 28.416], ["Al", 5.066, 1.99, 28.416], ["Al", 0.828, 1.99, 28.416], ["Al", 5.066, 4.986, 28.416], ["Al", 0.828, 4.986, 28.416], ["Al", 3.026, 7.954, 17.849], ["Al", 2.828, 4.977, 17.887], ["Al", -1.421, 7.977, 17.917], ["Al", -1.152, 10.988, 17.86], ["Al", 2.803, 1.949, 17.773], ["Cu", 2.885, 4.748, 15.513], ["Cu", -1.441, 7.16, 15.643], ["Cu", 0.796, 1.294, 15.825], ["Cu", 0.842, 10.801, 16.007], ["Cu", 5.002, 3.537, 15.46], ["Cu", 7.135, 2.412, 15.53], ["Cu", 0.718, 5.92, 15.696], ["Al", 2.938, 11.858, 15.03], ["Al", 2.887, 2.38, 14.768], ["Al", -1.362, 4.792, 14.77], ["Al", 2.891, 7.161, 14.884], ["Al", -1.317, 9.716, 14.968], ["Al", 5.785, 2.348, 13.497], ["Al", 1.444, 4.802, 13.548], ["Al", 5.664, 7.201, 13.584], ["Al", 1.539, 9.595, 13.689], ["Al", 1.507, -0.011, 13.674], ["Al", 0.118, 2.369, 13.58], ["Al", 4.273, 4.808, 13.506], ["Al", -0.006, 7.179, 13.58], ["Al", 4.234, 9.627, 13.668], ["Al", 0.106, 11.952, 13.667], ["Al", -1.35, 4.807, 12.151], ["Al", 2.894, 7.224, 12.218], ["Al", -1.348, 9.607, 12.316], ["Al", 2.885, 11.953, 12.313], ["Al", 2.883, 2.378, 12.147], ["Cu", 5.008, 3.587, 11.47], ["Cu", 0.781, 6.005, 11.487], ["Cu", 5.015, 8.422, 11.525], ["Cu", 0.77, 10.772, 11.52], ["Cu", 0.756, 1.176, 11.513], ["Cu", 5.01, 1.165, 11.51], ["Cu", 0.765, 3.591, 11.489], ["Cu", 5.002, 6.012, 11.484], ["Cu", 0.76, 8.402, 11.543], ["Cu", -3.463, 10.794, 11.529], ["Ir", 2.925, 6.485, 19.924], ["Ir", -1.27, 6.488, 19.943], ["Ir", 2.945, 9.496, 19.949], ["Ir", -1.287, 9.493, 19.949], ["Ir", 7.21, 0.48, 19.914], ["Ir", 2.932, 0.482, 19.952], ["Ir", 7.162, 3.486, 19.882], ["Ir", 2.981, 3.467, 19.873], ["Al", 0.83, 7.987, 20.088], ["Al", 5.058, 7.93, 19.951], ["Al", 0.839, 11.057, 19.961], ["Al", -3.41, 10.985, 20.096], ["Al", 5.07, 1.917, 19.877], ["Al", 0.842, 2.025, 19.943], ["Al", 5.074, 5.042, 19.885], ["Al", 0.818, 4.929, 19.942], ["Ir", 0.832, 6.461, 22.102], ["Ir", 5.063, 6.477, 22.066], ["Ir", 0.825, 9.501, 22.096], ["Ir", 5.068, 9.463, 22.093], ["Ir", 5.071, 0.5, 22.077], ["Ir", 0.823, 0.514, 22.109], ["Ir", 5.066, 3.486, 22.046], ["Ir", 0.828, 3.485, 22.066], ["Al", -1.289, 7.974, 22.077], ["Al", 2.944, 7.978, 22.071], ["Al", -1.293, 10.992, 22.083], ["Al", 2.949, 10.99, 22.076], ["Al", 2.955, 1.998, 22.054], ["Al", 7.179, 1.997, 22.042], ["Al", 2.954, 4.97, 22.047], ["Al", -1.298, 4.973, 22.053], ["Ir", -1.297, 6.478, 24.176], ["Ir", 2.953, 6.479, 24.176], ["Ir", -1.292, 9.48, 24.181], ["Ir", 2.947, 9.481, 24.178], ["Ir", 2.952, 0.498, 24.181], ["Ir", 7.181, 0.497, 24.18], ["Ir", 2.946, 3.487, 24.17], ["Ir", 7.186, 3.488, 24.169], ["Al", 5.066, 7.973, 24.219], ["Al", 0.829, 7.979, 24.215], ["Al", -3.412, 10.982, 24.217], ["Al", 0.829, 10.989, 24.221], ["Al", 0.827, 1.996, 24.22], ["Al", 5.068, 2.0, 24.203], ["Al", 0.829, 4.98, 24.218], ["Al", 5.065, 4.977, 24.2], ["Al", 2.851, 11.001, 17.73], ["Al", 7.395, 1.981, 17.872], ["Cu", -3.456, 10.824, 15.921], ["Al", 0.781, 3.612, 16.225], ["Al", 4.946, 8.417, 16.027], ["Cu", 2.956, 0.135, 15.75], ["Cu", 5.115, 3.47, 17.893], ["Al", 5.007, 5.775, 16.315], ["Cu", 5.029, 9.608, 18.101], ["Al", 0.802, 8.327, 16.036], ["Al", -1.205, 5.025, 17.778], ["Al", 5.084, 1.261, 16.333], ["Cu", 0.803, 6.658, 18.047], ["Cu", 0.87, 9.422, 18.125], ["Cu", 0.861, 0.283, 18.045]]}, "run_times": ["r²SCAN relaxation of a bulk crystal, in our DFT code, 2 runs (2 to 6 atoms): 9 to 23 s each on 16 vCPUs (AMD EPYC).", "r²SCAN relaxation of the bulk crystals on their common plane lattice, in our DFT code (6 atoms): 81 s on 16 vCPUs (Intel Xeon).", "search for the stack's forms with the learned potentials PET-MAD-XS and PET-MAD, 10 runs (160 to 172 atoms): 699 to 2,464 s each on 16 vCPUs (AMD EPYC, Intel Xeon).", "r²SCAN relaxation of the stack, in our DFT code, 19 runs (166 to 178 atoms): 19 to 43 s each on one H100.", "r²SCAN single point of a strained bulk crystal, in our DFT code (6 atoms): 134 s on 16 vCPUs (AMD EPYC).", "search at one count of a lead's atoms with the learned potentials PET-MAD-XS and PET-MAD, 13 runs (160 to 178 atoms): 259 to 1,938 s each on 16 vCPUs (AMD EPYC, Intel Xeon).", "r²SCAN single point, in our DFT code, 3 runs (166 to 172 atoms): 85 to 94 s each on one H100.", "r²SCAN relaxation of one of the parted halves, in our DFT code (80 atoms): 394 s on 16 vCPUs (Intel Xeon).", "r²SCAN single point, in our DFT code, 2 runs (80 atoms): 1,674 to 2,679 s each on 16 vCPUs (Intel Xeon).", "PBEsol relaxation of a bulk crystal, in our DFT code, 2 runs (2 to 6 atoms): 21 to 22 s each on 16 vCPUs (AMD EPYC, Intel Xeon).", "PBEsol single point, in our DFT code, 2 runs (80 atoms): 831 to 1,138 s each on 16 vCPUs (AMD EPYC 9755, Intel Xeon).", "RPBE relaxation of a bulk crystal, in our DFT code, 2 runs (2 to 6 atoms): 15 to 21 s each on 16 vCPUs (AMD EPYC).", "RPBE single point, in our DFT code, 2 runs (80 atoms): 678 to 1,132 s each on 16 vCPUs (AMD EPYC 9755, Intel Xeon).", "r²SCAN relaxation of one of the parted halves, in our DFT code (80 atoms): 12 s on one H100.", "PBEsol single point, in our DFT code, 2 runs (166 to 172 atoms): 43 to 44 s each on one H100.", "RPBE single point, in our DFT code, 2 runs (166 to 172 atoms): 42 s each on one H100.", "PBEsol single point of a strained bulk crystal, in our DFT code (6 atoms): 112 s on 16 vCPUs (Intel Xeon).", "RPBE single point of a strained bulk crystal, in our DFT code (6 atoms): 103 s on 16 vCPUs (Intel Xeon Platinum 8259CL).", "r²SCAN transmission in our DFT code, 2 runs (321 to 327 atoms): 176 to 203 s each on one H100.", "PBEsol transmission in our DFT code, 2 runs (321 to 327 atoms): 97 to 111 s each on one H100.", "LAK transmission in our DFT code, 2 runs (321 to 327 atoms): 188 to 196 s each on one H100.", "PBEsol+SOC transmission in our DFT code (327 atoms): 831 s on one H100."]}